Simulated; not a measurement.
{"formula": "Cu2HfTe3", "space_group": "P2_1/m", "property": "band gap", "method": {"name": "HSE06, without phonons or spin–orbit coupling, but for the values that name the coupling", "program": "dft", "known_error": "In our tests on nine compounds of Cu with an early transition metal, HSE06 was usually too wide, by 0.3 eV on average, and in two such oxides of Ag it was within 0.25."}, "notes": ["HSE06's band edges were sought on its k-mesh, at points where the ground state's bands lie at or near their edges, and where its own levels pointed to a narrower gap. So a place that symmetry doesn't fix is usually taken from those bands, and is only rough.", "The change that spin–orbit coupling makes to the gap is from HSE06 made self-consistent with it.", "Coordinates of k are in the reciprocal axes of the conventional cell."], "caution": "The crystal's structure or ground state is in some doubt; see the notes after the results.", "values": {"band_gap_eV": 0.48, "gap_type": "indirect", "valence_top_at": "Γ", "conduction_bottom_at": "zone-boundary point k = (0, 0, 0.5)", "least_direct_gap_eV": 0.52, "least_direct_gap_at": "near k = (0.24, 0, −0.4)", "band_gap_with_spin_orbit_eV": 0.43, "least_direct_gap_with_spin_orbit_eV": 0.52}, "structure": {"cell": {"a": 7.625, "b": 3.962, "c": 10.569, "beta": 105.32}, "sites": [["Cu", "2e", 0.0422, 0.25, 0.4316], ["Cu", "2e", 0.5823, 0.25, 0.0865], ["Hf", "2e", 0.2322, 0.25, 0.7061], ["Te", "2e", 0.5893, 0.25, 0.8372], ["Te", "2e", 0.7238, 0.25, 0.4936], ["Te", "2e", 0.9391, 0.25, 0.1727]], "relaxed_in": "r²SCAN+rVV10", "starting_structure": "a calculated one from the Alexandria database"}, "ground_state": {"method": "r²SCAN+rVV10", "program": "dft", "energy_above_hull_meV_per_atom": 19, "band_gap_eV": 0.09, "band_gap_with_spin_orbit_eV": 0.08, "magnetic_order": "none"}, "notes_on_the_results": {"notes": ["The coupling changes the ground state's gap by at most a third, and on average narrows its direct gaps by under a third of the least one, so the bands are taken not to be inverted by it.", "The remaining notes are on the crystal's structure and ground state.", "The crystal lies 19 meV per atom above another structure of this formula, a measured one (COD 1540222) in space group C2/m."]}, "run_times": {"this_property": ["HSE06 single point with band energies, 9 runs (12 atoms): from 16 s (18 k-points, bands at 10 k-points) to 45 s (48 k-points, bands at 10 k-points) on 16 vCPUs, summing to 4.3 min.", "HSE06 single point, 3 runs (12 atoms): from 14 s (18 k-points) to 18 s (48 k-points) on 16 vCPUs (AMD EPYC), summing to 49 s.", "HSE06+SOC single point with band energies, 3 runs (12 atoms, 30 k-points): from 2.9 min (bands at 1 k-point) to 4.8 min (bands at 14 k-points) on 16 vCPUs (AMD EPYC), summing to 12 min.", "Together these used 4.6 vCPU-hours."]}}